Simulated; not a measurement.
{"formula": "Sc2CoAgSn2", "space_group": "P3m1", "property": "magnetic ground state among collinear orders", "method": {"name": "r²SCAN", "program": "dft", "known_error": "On metals of V to Ni other than oxides and halides in our tests, it told rightly whether a magnet has a net moment or is an antiferromagnet in 82 of 96, made strong magnets' net moments 14% too large on average, and gave moments to 13 of 22 that have no magnetic order. Its competing phases and elements may have used any of our builds. Put on one zero, their energies agreed within 0.13 meV per atom in nine of ten, but about one magnetic run in fifty ended in another state."}, "notes": ["The moments are spins alone, and a site's is that within a sphere whose radius is about 0.4 of its atom's shortest bond.", "A label such as Sc1 counts that element's sites, in the structure's order.", "The values with spin–orbit coupling rest on a further run, with no atom moved and the spins started along c. All the others leave it out.", "r²SCAN puts the magnetic metals Cr, Fe and Co too low in energy beside many of their compounds, so one that has been made can seem unstable, most of all where that element is among its competing phases.", "Plain r²SCAN's moments in the antiferromagnetic metals that we tested were about right where the measured ones are large, but 1 to 2 μB too high where those are about 2 μB or less. Plain r²SCAN also gives moments, small or large, to many metals that have no magnetic order."], "caution": "Some of these results are doubtful; see the notes after them.", "structure": {"cell": {"a": 4.489, "c": 6.897}, "sites": [["Sc", "1a", 0, 0, 0], ["Sc", "1a", 0, 0, 0.4762], ["Co", "1b", "1/3", "2/3", 0.1785], ["Ag", "1c", "2/3", "1/3", 0.6627], ["Sn", "1b", "1/3", "2/3", 0.7797], ["Sn", "1c", "2/3", "1/3", 0.2489]], "relaxed_in": "r²SCAN", "starting_structure": "a calculated one, made by putting other elements into a structure from the Materials Project or the Crystallography Open Database and relaxing it with the learned potential PET-OMat"}, "values": {"magnetic_order": "antiferromagnetic", "kind_of_order_is_decided_in_this_method": true, "net_moment_μB_per_formula_unit": 0.0, "site_moments_μB": {"Sc1": [0.05, -0.05], "Co": [1.58, -1.58]}, "with_spin_orbit": {"sizes_of_spin_moments_μB": {"Co": 1.57}}, "without_it_on_the_same_k_points": {"sizes_of_spin_moments_μB": {"Co": 1.58}}, "list_of_orders": [{"order": "the ground state's order (spins opposed in 2/3 of the Co–Co pairs at 4.48 Å and all at 6.90 Å)", "energy_meV_per_magnetic_atom": -64}, {"order": "spins opposed in 2/3 of the Co–Co pairs at 4.48 Å and none at 6.90 Å", "energy_meV_per_magnetic_atom": -57}, {"order": "spins opposed in 2/3 of the Co–Co pairs at 4.48 Å and half at 6.90 Å", "energy_meV_per_magnetic_atom": -53}, {"order": "spins opposed in none of the Co–Co pairs at 4.48 Å and all at 6.90 Å", "energy_meV_per_magnetic_atom": -17.5}, {"order": "parallel spins", "energy_meV_per_magnetic_atom": 0}]}, "ground_state": {"method": "r²SCAN", "program": "dft", "energy_above_hull_meV_per_atom": 39}, "notes_on_the_results": {"notes": ["By their coarse meshes of k-points, the list's energies can be several meV off.", "Spins are opposed in 2/3 of the Co–Co pairs at 4.49 Å. The spins form alternating (011) layers, 3.4 Å apart.", "This is the lowest state found from six collinear starts. The list's distances and energies, per Co, are from rougher runs with fewer k-points, on the structure relaxed from parallel spins. With the two compared states relaxed and with the full k-points, this state lies 71 meV per Co below parallel spins. The list leaves out the state without moments, which lies at +205.", "In its magnetic order, a distortion shifts atoms by up to 0.02 Å, which is averaged out in the structure that is given."]}}